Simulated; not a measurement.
{"formula": "Sc4Sb3", "space_group": "I-43d", "property": "relaxed structure and formation energy", "method": {"name": "r²SCAN", "program": "dft", "known_error": "On compounds other than oxides and halides in our tests, it missed measured formation enthalpies by 0.06 eV per atom and volumes by 1.6% on average. Its competing phases and elements may have used any of our builds. Put on one zero, their energies agreed within 0.13 meV per atom in nine of ten, but about one magnetic run in fifty ended in another state."}, "notes": ["A learned potential took the relaxation's first steps, and DFT finished it. No distortion of lower symmetry was looked for, except any that an order of spins or orbitals brings, so the crystal may be unstable against one.", "The values with spin–orbit coupling rest on a further run, with no atom moved and the spins started along c. All the others leave it out.", "The hull is built from a list of measured and predicted phases of these elements, in the same method. Most of those were relaxed by a learned potential and then loosely by DFT, which in a few left the potential's cell as it was.", "In our tests the cohesive energies of 22 transition metals missed by 0.4 eV per atom on average, and a compound carries its elements' errors in proportion.", "The states at the Fermi level are averaged over about 0.1 eV.", "The formation energy is relative to hcp Sc (ferromagnetic in r²SCAN, unlike the real metal; the moments lower that metal by about 40 meV per Sc atom) and rhombohedral Sb.", "Our list of phases has no other structure of this formula, so none was compared.", "r²SCAN can give a metal moments that are too large, or that the real one lacks, and can choose the wrong order."], "structure": {"cell": {"a": 8.716}, "sites": [["Sc", "16c", 0.0773, 0.0773, 0.0773], ["Sb", "12a", 0.375, 0, 0.25]], "relaxed_in": "r²SCAN", "before_relaxation": {"source": "a calculated one, made by putting other elements into a structure from the Materials Project or the Crystallography Open Database and relaxing it with the learned potential PET-OMat", "space_group": "I-43d", "cell": {"a": 8.711}, "sites": [["Sc", "16c", 0.076, 0.076, 0.076], ["Sb", "12a", 0.375, 0, 0.25]]}}, "values": {"formation_energy_eV_per_atom": -1.02, "energy_above_hull_meV_per_atom": 16, "cohesive_energy_eV_per_atom": 4.41, "band_gap_eV": 0.0, "states_at_fermi_level_per_eV_per_atom": 0.34, "unenhanced_sommerfeld_coefficient_mJ_per_K2_per_mol_of_atoms": 0.8, "density_g_per_cm3": 5.47, "volume_Å3_per_atom": 23.65, "magnetic_order": "ferromagnetic", "kind_of_order_is_decided_in_this_method": true, "net_moment_μB_per_formula_unit": 2.93, "formation_energy_with_spin_orbit_eV_per_atom": -1.02, "band_gap_with_spin_orbit_eV": 0.0, "states_at_fermi_level_with_spin_orbit_per_eV_per_atom": 0.35, "dimensions_of_bonding": 3, "is_polar": false, "nearest_neighbours_Å": {"Sc–Sb": 2.96}, "neighbours": {"Sc": "6 Sb (3 at 2.96 and 3 at 3.07 Å) and 3 Sc at 3.30 Å", "Sb": "8 Sc (4 at 2.96 and 4 at 3.07 Å)"}, "lowest_mixture_of_other_formulas": [{"formula": "Sc5Sb3", "space_group": "Pnma", "share_of_atoms": 0.571, "formation_energy_eV_per_atom": -0.973, "structure_is_from": "the Materials Project"}, {"formula": "ScSb", "space_group": "Fm-3m", "share_of_atoms": 0.429, "formation_energy_eV_per_atom": -1.121, "structure_is_from": "the Materials Project"}], "energy_above_that_mixture_meV_per_atom": 16}, "notes_on_the_results": {"notes": ["The relaxed crystal is itself among the listed phases, one built by analogy."]}, "run_times": {"relaxation_and_ground_state": ["The learned potential PET-MAD, first guess at the structure, which DFT may not use (14 atoms): 10 s on 4 vCPUs (Intel Xeon).", "r²SCAN single point, 6 runs (14 atoms): from 10 s (5×5×5 k-mesh, light settings) to 58 s (256 k-points, spin-polarised) on 4 vCPUs (AMD EPYC), summing to 2.8 min.", "r²SCAN single point, 5 runs (spin-polarised): from 14 s (28 atoms, 54 k-points, light settings) to 2.0 min (28 atoms, 128 k-points) on 16 vCPUs (AMD EPYC), summing to 4.2 min.", "r²SCAN relaxation, 2 runs (spin-polarised): 20 s (14 atoms, 5×5×5 k-mesh, 5 steps) and 75 s (28 atoms, 75 k-points, 4 steps) on 16 vCPUs (AMD EPYC).", "r²SCAN single point, 2 runs (14 atoms, 5×5×5 k-mesh, spin-polarised, light settings): 67 to 82 s each on 16 vCPUs (AMD EPYC).", "r²SCAN single point (14 atoms, 5×5×5 k-mesh, spin-polarised, light settings): 92 s on 4 vCPUs (AMD EPYC).", "r²SCAN single point with band energies, 4 runs (14 atoms, 256 k-points, spin-polarised): from 27 s (bands at 14 k-points) to 31 s (bands at 47 k-points) on 16 vCPUs (AMD EPYC), summing to 1.9 min.", "r²SCAN single point with density of states (14 atoms, 4×4×4 k-mesh, 8×8×8 k-mesh for the density of states, spin-polarised): 17 s on 16 vCPUs (AMD EPYC).", "r²SCAN+SOC single point with density of states (14 atoms, 4×4×4 k-mesh, 8×8×8 k-mesh for the density of states): 73 s on 16 vCPUs (AMD EPYC).", "Together these used 3.4 vCPU-hours."]}}